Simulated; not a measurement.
{"material": "amorphous Si₆₈C₂₂O₁₀ at 2.239 g/cm³", "nominal_atomic_percent": {"C": 22.0, "O": 10.0, "Si": 68.0}, "how_its_cells_were_made": "Learned potentials (NEPs) cooled 6 melts of about 100 atoms (starting temperature 3000 to 3600 K) at 6.6 to 32 K/ps, at the stated density. Of several coolings of each, the amorphous one of lowest energy was annealed by the learned potential PET-MAD. The amorphous ones were 6 from the NEP fitted to PBEsol. VASP, in r²SCAN+rVV10 without spin, then relaxed each glass's atoms at 0 K. Springs hindered gas molecules from forming while it was hot, and O from bonding to C or H. The density is an input. So fast a quench leaves far more dangling bonds than a real film has, and the composition may really crystallise or unmix.", "cell": "Number 4 of 6. One cell's values scatter about the glass's.", "atoms_in_the_cell": {"C": 22, "O": 10, "Si": 68}, "structure": {"method": "A learned potential's quench, last relaxed in r²SCAN+rVV10 by our DFT code.", "cubic_cell_side_angstrom": 12.007, "positions_angstrom": {"C": [[9.93, 6.94, 10.27], [0.53, 9.82, 8.13], [6.02, 2.21, 3.8], [8.32, 0.81, 5.13], [2.44, 4.43, 7.97], [8.19, 3.87, 2.05], [8.7, 9.88, 1.33], [7.53, 5.48, 11.69], [9.91, 3.87, 10.47], [6.27, 5.3, 6.81], [8.4, 1.23, 2.02], [3.82, 4.0, 5.06], [9.77, 8.21, 7.26], [12.0, 6.22, 8.19], [9.25, 5.22, 7.71], [1.42, 5.75, 5.35], [0.7, 5.31, 10.65], [10.38, 11.1, 6.52], [8.37, 6.98, 5.26], [6.14, 5.63, 3.71], [8.52, 3.92, 5.01], [11.52, 3.07, 8.15]], "O": [[4.6, 6.67, 8.61], [10.64, 2.56, 0.88], [8.4, 6.67, 2.3], [7.08, 6.83, 9.36], [10.19, 5.55, 0.68], [6.88, 11.25, 3.31], [6.59, 8.08, 7.23], [7.88, 9.92, 5.9], [6.91, 8.54, 3.3], [1.2, 2.92, 5.82]], "Si": [[2.85, 6.99, 5.9], [2.2, 4.19, 6.07], [8.04, 8.38, 6.49], [7.46, 7.01, 3.63], [10.21, 7.43, 5.48], [7.48, 2.55, 0.91], [8.62, 5.45, 1.23], [1.21, 8.81, 6.47], [9.28, 0.34, 10.94], [2.44, 1.25, 9.02], [2.78, 0.22, 2.98], [9.68, 2.67, 2.26], [1.64, 11.8, 0.91], [3.33, 3.94, 3.16], [7.23, 3.96, 3.64], [7.9, 9.23, 11.6], [2.04, 4.95, 0.04], [10.58, 9.81, 7.77], [2.27, 9.97, 11.33], [5.65, 5.37, 12.0], [5.36, 0.03, 11.42], [5.19, 2.79, 5.37], [3.78, 6.66, 0.59], [0.2, 6.66, 6.42], [10.52, 9.15, 1.44], [7.12, 9.9, 2.39], [5.81, 3.58, 7.52], [10.75, 5.43, 11.1], [8.06, 6.97, 10.66], [11.68, 0.29, 6.07], [9.39, 10.25, 9.92], [3.05, 6.25, 8.15], [4.44, 1.99, 2.67], [0.34, 5.61, 3.7], [10.15, 6.66, 8.37], [11.57, 2.61, 6.26], [3.71, 3.28, 8.77], [5.81, 9.98, 0.45], [4.09, 3.78, 11.15], [1.23, 6.82, 9.53], [8.17, 5.31, 6.25], [1.23, 4.04, 2.13], [6.13, 6.72, 8.05], [2.79, 9.95, 2.66], [0.87, 11.75, 8.01], [0.73, 9.03, 9.88], [0.99, 9.46, 4.18], [7.56, 2.72, 8.79], [5.02, 5.6, 5.31], [4.91, 5.39, 2.24], [11.48, 11.34, 1.78], [8.98, 2.3, 5.93], [0.55, 11.76, 3.9], [3.75, 8.94, 0.75], [9.23, 11.76, 1.17], [8.81, 11.27, 5.81], [5.19, 2.13, 0.48], [10.71, 8.58, 11.02], [8.08, 3.79, 10.91], [3.07, 0.03, 10.88], [0.15, 1.69, 9.36], [0.64, 4.52, 8.73], [10.61, 2.3, 11.22], [10.43, 3.85, 4.34], [7.38, 0.82, 3.59], [7.15, 0.91, 10.18], [9.76, 3.69, 8.54], [11.35, 7.92, 3.43]]}}, "density": {"method": "It's an input.", "g_per_cm3": 2.24}, "pressure": {"method": "The static pressure at that density, in r²SCAN+rVV10 by our DFT code.", "known_error": "It was within 1.5 GPa of VASP's in 19 films. It depends on the quench, and isn't a prediction of a deposited film's stress.", "gpa": -4.8}, "thermal_conductivity": {"method": "Calculated by the harmonic theory of Allen and Feldman, in r²SCAN+rVV10 without spin, by our plane-wave PAW DFT code. That relaxed the cell's atoms again at its volume, to 0.003 eV/Å, and found its force constants by perturbation theory, at 500 eV and the k-point (¼, ¼, ¼). They were interpolated to 4×4×4 wavevectors. The long-ranged forces of the Born charges are left out in this cell, where the filled and empty levels at that k-point, which may be a defect's, lie within 0.5 eV, and the levels there are smeared by 0.05 eV. A mode's diffusivity sums its couplings to the others by the heat flux, and we gave that sum's delta function a Gaussian's standard deviation of 1.3 meV, which is four spacings of the lower half of the modes. The modes have Bose–Einstein statistics, and the structure is frozen at every temperature. Anharmonicity, the long free paths of sound waves, any electrons' heat and a film's interfaces are left out.", "known_error": "It failed its check, and can read far too low. For 17 films of silicon nitride, silicon and carbon at room temperature, it gave a median 0.7 of the measured value, and 0.4 to 1.0 for eight in ten. It told them apart no better than one constant does. Hydrogenated silicon came out at a third of the measured value, and a bulk diamond-like carbon at under a tenth. Three carbon films read 0.8 to 1.5 at room temperature, and 0.4 to 0.9 at 100 K.", "cautions": ["Some of these results are doubtful; see the notes after them."], "at_300_k_w_per_m_k": 0.718, "along_x_y_and_z_at_300_k_w_per_m_k": [0.684, 0.728, 0.742], "by_temperature_w_per_m_k": {"100 K": 0.377, "150 K": 0.528, "200 K": 0.622, "250 K": 0.68, "300 K": 0.718, "400 K": 0.762, "500 K": 0.785, "600 K": 0.798}, "notes_on_the_results": {"cautions": ["In this cell, halving or doubling the Gaussian changes the value at 100 K by 16%."]}}, "notes_on_the_results": {"remarks": ["The cells that count have small voids, as 2% of their volume lies over 2.5 Å from any atom."]}, "run_times": ["r²SCAN+rVV10 relaxation, perturbation theory and Allen–Feldman sums in our DFT code (100 atoms): 568 s on 16 vCPUs (AMD EPYC)."]}